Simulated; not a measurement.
{"formula": "TlBiP2S6", "space_group": "P2_1", "property": "refractive index and optical absorption", "method": {"name": "r²SCAN by independent particles, moved to HSE06's gap, without excitons, local fields, phonons or spin–orbit coupling", "program": "dft", "known_error": "In our tests on 54 crystals with direct gaps over 1.2 eV, it missed the refractive index measured below the gap by 3% on average, while Abbe numbers were about a quarter too high, and absorption near the edge was often only half the measured."}, "notes": ["Local fields, which are strong in a molecule or a molecular ion, would lower the index most along its bonds, and can halve the birefringence. If p, d or f levels of Tl and Bi form a band edge, spin–orbit coupling mixes them, which can brighten a weak or forbidden transition, though not one that parity forbids.", "The onsets share the error of HSE06's gap. In our tests on 56 compounds of Tl, Pb or Bi, HSE06 without spin–orbit coupling missed the measured gap by 0.5 eV on average, and was usually too wide.", "Coordinates of k are in the reciprocal axes of the conventional cell.", "The remaining notes are on the crystal's structure and ground state.", "Without spin–orbit coupling, the gap in r²SCAN of a compound of Pb, Bi or Po can be far wider than the real one, as it is in PbTe and Bi₂Te₃.", "With spin–orbit coupling a gap in r²SCAN is usually too narrow, so it needn't be nearer the real one than the gap without."], "caution": "Some of these results are doubtful; see the notes after them.", "structure": {"cell": {"a": 6.684, "b": 7.519, "c": 9.936, "beta": 91.58}, "sites": [["Tl", "2a", 0.1944, 0, 0.0021], ["Bi", "2a", 0.2924, 0.2601, 0.4838], ["P", "2a", 0.1895, 0.7151, 0.3272], ["P", "2a", 0.3004, 0.4904, 0.2006], ["S", "2a", 0.071, 0.3017, 0.7521], ["S", "2a", 0.0903, 0.3001, 0.2304], ["S", "2a", 0.1546, 0.601, 0.5143], ["S", "2a", 0.3309, 0.5732, 0.0143], ["S", "2a", 0.411, 0.9034, 0.328], ["S", "2a", 0.4473, 0.9111, 0.692]], "relaxed_in": "r²SCAN", "starting_structure": "a measured one from the Crystallography Open Database"}, "values": {"refractive_index_at_long_wavelengths": 2.65, "electronic_permittivity": 7.01, "refractive_index_at_589_nm": 2.88, "refractive_index_at_589_nm_by_polarisation": {"along b": 2.84, "at 15° from a": 2.84, "at 16° from c": 2.97}, "birefringence_at_long_wavelengths": 0.124, "birefringence_at_589_nm": 0.14, "abbe_number": null, "onset_of_direct_absorption_at_1_per_μm_eV": 2.83, "onset_above_band_gap_eV": 0.19, "onset_of_direct_absorption_at_10_per_μm_eV": 3.09, "direct_absorption_at_589_nm_per_μm": 0, "efficiency_of_an_ideal_solar_cell_0.5_μm_thick_by_direct_absorption_percent": 6.6}, "measured": ["The measured optical gap is 1.81 eV, at 298 K, by diffuse reflectance, taken here to be of the form with space group P2_1 (Gave et al.).", "A measured optical gap includes the effect of vibrations, which usually narrow it, by as much as 1 eV in the widest gaps. The exciton's binding lowers it too, and only some calculations include that. It can lie above a calculated one where the gap is indirect or forbidden, or where it is read from a Tauc plot, which depends on the kind of transition that is assumed."], "ground_state": {"method": "r²SCAN", "program": "dft", "energy_above_hull_meV_per_atom": 0, "magnetic_order": "none"}, "notes_on_the_results": {"notes": ["Every transition is moved up by 0.42 eV, which makes the least direct gap 2.71 eV, as in HSE06. The band gap in HSE06 is 2.65 eV, and without phonons nothing is absorbed between the two.", "The transition across r²SCAN's least direct gap, at a point near k = (0.47, 0.03, 0.26), is weak: its Kane energy 2|p|²/m is 0.01 eV, as a mean over polarisations. The first transition at that point whose mean Kane energy is 1 eV or more lies 1.10 eV higher.", "The polarisations' onsets lie close together: their spread, from where one reaches 1 per μm to where all do, is 0.07 eV.", "Up to 10 eV, the mean ε₂, smoothed, has peaks of 11 at 4.7 eV and 5.4 at 8.6 eV.", "The mean index rises by 0.2401 from 656 to 486 nm, for an Abbe number of 7.9, which doesn't count, since the crystal absorbs at or near those wavelengths.", "Sunlight (AM1.5G) offers 4.5 mA/cm² above the band gap of 2.65 eV, of which a film 500 nm thick on a mirror, with no reflection at its front, absorbs 3.1 by direct transitions. With only the radiative loss of a perfect absorber with that gap, a film's efficiency would be 6.6%.", "Spin–orbit coupling, which is left out, narrows the least direct gap by 0.66 eV, and may move the onsets by as much. The absorption at 589 nm could then be much stronger. A solar cell's efficiency could be far from this one."]}, "run_times": {"this_property": ["HSE06 single point with band energies (20 atoms, 24 k-points, bands at 6 k-points): 42 s on 32 vCPUs (AMD EPYC).", "r²SCAN single point with independent-particle optics, 2 runs (20 atoms, 36 k-points): 61 s (1 k-point for the optics, 35 empty bands) and 15 min (91 empty bands) on 4 vCPUs (AMD EPYC).", "Together these used 88 vCPU-minutes."]}}